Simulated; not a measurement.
{"formula": "HgCd2O3", "space_group": "R-3m", "property": "point defect", "of": {"defect": "interstitial H"}, "method": {"name": "r²SCAN supercell at one k-point, searched from several starting structures in PBEsol, relaxed in VASP, given its energies by single points in our DFT code, corrected for its size, and set against HSE06's band edges", "program": "VASP 6.6.1 for the supercells' structures, with our DFT code for their energies, our DFT code for the band edges and the permittivity, and pydefect 0.10.1 for the correction", "known_error": "Hydrogen's levels were 0.07 eV from measured ones on average in eight semiconductors; formation energies were 0.5 eV off for Schottky and Frenkel pairs, nearly all in halides, and a like calculation of neutral oxygen vacancies was 0.8 eV off. All those tests but the oxygen vacancies' had VASP's energies for the supercells, and not our DFT code's. The cells weren't relaxed again in our DFT code, which would usually change the energies only slightly."}, "notes": ["Charges from +1 to −1 were calculated, in a supercell of 54 atoms whose images lie 10.3 Å apart. There, at one mean-value k-point, away from Γ, VASP relaxed twelve defect structures with PBEsol, and then, with r²SCAN, the best at each charge that the defect held. A relaxation stops, often at its first step in the second functional, once it is predicted to gain under 4 meV more in the first or 8 meV in the second, and that gain is counted. One that runs out of steps may have up to 50 meV left. The size correction (after Kumagai and Oba) uses a static permittivity of 11.8 to 12.6 by axis.", "Only its likeliest places were calculated, so a lower one may have been missed. Only the nearest neighbours are listed, so longer bonds may be left out.", "The remaining notes are on the crystal's structure and ground state.", "The gap of an oxide of Zn, Cd, In or tetravalent Sn in r²SCAN is often half the real one."], "caution": "Some of these results are doubtful; see the notes after them.", "structure": {"cell": {"a": 3.42, "c": 26.827}, "sites": [["Hg", "3a", 0, 0, 0], ["Cd", "6c", 0, 0, 0.2161], ["O", "3b", 0, 0, 0.5], ["O", "6c", 0, 0, 0.0736]], "relaxed_in": "r²SCAN", "starting_structure": "a calculated one from the Alexandria database"}, "values": {"host_band_gap_eV": 1.31, "stable_charges": [1, 0], "transition_levels": [{"charges": "+1/0", "above_valence_band_eV": 1.3, "below_conduction_band_eV": 0.02, "kind": "shallow donor"}], "formation_energy_with_fermi_level_at_valence_band_top_eV": {"+1": -0.62, "0": 0.68}, "formation_energy_with_fermi_level_in_mid_gap_eV": 0.04, "growth_for_these_energies": {"chemical_potentials_from_elements_at_0_K_eV": {"H": -1.19}, "in_equilibrium_with": ["the phases into which the crystal would decompose, in its place", "elemental Hg", "solid CdO from the Materials Project", "solid HgCdO₂ from the Materials Project", "solid Cd(OH)₂ from the Materials Project"]}}, "ground_state": {"method": "r²SCAN", "program": "our DFT code", "energy_above_hull_meV_per_atom": 7, "magnetic_order": "none"}, "notes_on_the_results": {"notes": ["Aligned by the mean electrostatic potential, HSE06's valence-band top lies 0.66 eV below r²SCAN's, and its conduction-band bottom 0.26 eV above r²SCAN's, whose gap is 0.39 eV with the supercell's settings. These values leave out spin–orbit coupling, which widens the ground state's gap by 0.03 eV. Unless it is said below, a deep level stays put while those edges move, so its depth changes by that edge's shift.", "The formation energies and levels are from single points in our DFT code with r²SCAN, at the same k-point, on the structures that VASP relaxed: the perfect cell's and the defect's at charges of +1, 0 and −1. The elements' energies are our DFT code's too, as the chemical potentials are. The structures, the spins, the orbitals that decide which states count and the band masses are VASP's. So are r²SCAN's own gap and band edges above.", "The level (+1/0) is shallow: no deeper state of its electron was found by a search that began in PBEsol, and a hydrogen-like model with a calculated band mass of 0.2 free-electron masses binds it by roughly 0.019 eV.", "At a charge of +1, it has 1 O at 0.97 Å.", "By these energies the crystal can't form from O₂ at 1000 K and 1 bar (−1.10 eV for O), so, of the growths that its competing phases allow, the one that needs the least of that gas is taken, whether or not it is the best. These energies put the crystal 7 meV per atom above its competing phases of other formulas, which is within the functional's error, so it is taken as level with them, which narrows the chemical potentials' range or fixes them. From H₂ gas at 1000 K and 1 bar, whatever else that would form, H⁺ costs −1.10 eV with the Fermi level at the valence-band top.", "With the Fermi level at the valence-band top, the formation energy is 4.35 eV at a charge of −1. By these runs that charge is never stable, and in a larger cell the defect may not keep it.", "Steam and hydrogen's other gaseous compounds are counted only as solids at 0 K, so in a crystal that hydrogen reduces easily the true formation energy is higher. With the Fermi level less than 0.62 eV above the valence-band top its energy is below zero, so it would form until it had pushed the Fermi level back."]}, "run_times": {"this_property": ["Our DFT code, r²SCAN single point, 5 runs: from 15 s (6 atoms, 98 k-points) to 37 s (55 atoms, 1 k-point, spin-polarised) on 4 vCPUs (Intel Xeon), summing to 1.9 min.", "Our DFT code, HSE06 single point with band energies, 2 runs (6 atoms, 169 k-points): 24 s (bands at 1 k-point) and 40 s (bands at 3 k-points) on 16 vCPUs (AMD EPYC).", "Our DFT code, r²SCAN single point with band energies (6 atoms, 432 k-points, bands at 4 k-points): 6 s on 4 vCPUs (AMD EPYC).", "Our DFT code, r²SCAN DFPT Γ-point phonons, permittivity and Born charges with their ground state (6 atoms, 512 k-points, 1,352-point k-mesh for the density and further k-points of its own for the field's response): 15 min on 4 vCPUs (Intel Xeon Platinum 8488C).", "pydefect, finite-size charge corrections, 12 runs: 2 to 3 s each on 4 vCPUs, summing to 26 s.", "Its runs, timed or not, include those on the perfect crystal, and any on an element, but not those behind its hull of competing phases."]}}